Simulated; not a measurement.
{"fragment": "CH3N(CH)CH", "formula": "C3H5N", "face": "RuAl(110)", "about": "Part of a network of reactions for the thermal atomic layer deposition of RuAl on itself. The slab was cut from the crystal at rev-vdW-DF2's lattice (a = 2.993 Å), and is 6.3 Å thick, with its lowest 50% of atoms held and Al and Ru outermost. In rev-vdW-DF2 its surface energy is 42% above that of the lowest face that was tried, (100), at chemical potentials midway between those of the film's equilibria with its two neighbouring solids. In rev-vdW-DF2's tests of this slab with Cl, CO and an adatom, a finer k-mesh than the energies' moved an energy of adsorption by up to 0.007 eV (0.4%), a wider cell (where the site was the same) by 0.01 eV (0.6%), and more held layers by 0.05 eV (2.7%), where the percentages are of those energies' mean size. The clean slab has no moment in rev-vdW-DF2, but r²SCAN+rVV10 has a magnetic state that is 1 meV an atom lower, which isn't used.", "method": "Plane-wave PAW DFT. rev-vdW-DF2 made the structures and vibrations, from starts that learned potentials proposed, and r²SCAN+rVV10, optB88-vdW and RPBE are single points on those structures. optB88-vdW is close kin to rev-vdW-DF2, so their agreement shows little, and RPBE has no dispersion, so it binds large fragments too weakly. A star marks what is adsorbed. Each fragment is alone in its cell on a clean face, where a film that grows is crowded and rough. Energies are electronic, with no zero-point energy unless they say so. The slab is Al32Ru32, with its lowest 32 atoms held, in a cell of 1.01 nm² by 25 Å, with a dipole correction. Its k-mesh is 2×2 shifted for structures and 3×3 for energies, which are extrapolated from a Gaussian smearing of 0.2 eV. Each energy had a search for lower electronic states. rev-vdW-DF2's also tested for a magnet, and the other methods have spin only where it found one. Free molecules and solids were relaxed in rev-vdW-DF2 too, in cells and meshes of their own, and each method has one cutoff for them and the slab. Atoms count as bonded within 1.22 times the sum of their covalent radii plus 0.1 Å, and hollows of different stacking aren't told apart. Wavenumbers are with the slab held still, so by the reduced mass the stretch of a bond to one of its atoms is too low, by up to about half where that atom is much the lighter.", "search": "The learned potential PET-MAD relaxed 112 starts, which were made by docking it at random sites. It then tried 64 changes to the lowest. Another learned potential relaxed 144 more starts. DFT relaxed 5 of the proposed structures.", "known_errors": ["Against 9 binding energies of H, O and small molecules on Ru, Rh and Ir, derived from measurements, the mean absolute error was 0.33 eV (29% of the mean size) in rev-vdW-DF2, 0.49 (43%) in r²SCAN+rVV10, 0.33 (29%) in optB88-vdW and 0.29 (25%) in RPBE. In rev-vdW-DF2, all of them were too strong. RPBE's error is mostly that of NH₃ and two alkanes, which it binds too weakly or not at all. In rev-vdW-DF2, 7 differences between them of over 0.2 eV (0.61 on average) were 25% off, and 100% had the right sign. So rev-vdW-DF2 missed our pass mark (0.2 eV and 25%, with differences under 50% off and 85% right in sign). Trends between faces are barely tested. No measured case had a halogen, a precursor or a large ligand, or was on Mo or a compound.", "A random 75 early fragments were searched again, about three times as hard and from another seed. In rev-vdW-DF2 that found a state over 0.1 eV lower (3% of a mean formation energy) in 6 of them, by at most 0.8 eV. The larger ones among them had had about 50 to 65 starts on PET-MAD, where later ones have 112."], "first_starts_that_became_something_else_on_PET-MAD": {"CH3N(C)CH* + H*": 2}, "formation_energy_eV": {"reaction": "3 CH4(g) + NH3(g) → CH3N(CH)CH* + 5 H2(g)", "rev-vdW-DF2": 3.09, "r²SCAN+rVV10": 3.4, "optB88-vdW": 3.11, "RPBE": 4.33, "range": "1.24 eV, 36% of their mean size (0.31 eV without RPBE)", "signs": "agree"}, "in_rev-vdW-DF2": {"bonded": "C to 1 Ru (×2)", "bonds_to_the_slab_Å": {"C1–Ru(s)": [1.94], "C4–Ru(s)": [1.93]}, "own_bonds_Å": {"C1–H2": 1.1, "C1–N3": 1.38, "N3–C4": 1.38, "C4–H5": 1.11, "N3–C6": 1.48, "C6–H7": 1.1, "C6–H8": 1.1, "C6–H9": 1.09}, "bader_charge_e": -0.45, "bader_charges_e": {"C1": 0.12, "H2": 0.04, "N3": -1.15, "C4": 0.1, "H5": 0.04, "C6": 0.32, "H7": 0.03, "H8": 0.03, "H9": 0.03}, "work_function_eV": {"clean": 4.91, "with_it": 3.78}, "d_band_centre_of_the_bonded_atoms_when_clean_eV": -0.83, "largest_move_of_a_slab_atom_Å": 0.21, "wavenumbers_cm-1": "4i 57 153 171 182 265 343 434 622 674 721 748 927 1042 1090 1122 1143 1310 1329 1414 1437 1447 2923 2931 2951 3027 3058", "poses_and_their_eV_above_it_on_the_structures_mesh": [["C to 1 Ru (×2)", 0.0], ["C to 1 Al and 2 Ru (×2); N to 1 Al", 0.06], ["C to 1 Al and 1 Ru; C to 1 Al and 2 Ru", 0.07], ["C to 1 Ru (×2)", 0.11]], "structure_Å": "C1 0.00 0.00 1.92; H2 -0.65 0.48 2.66; N3 1.00 -0.70 2.56; C4 1.99 -1.41 1.91; H5 2.66 -1.86 2.66; C6 1.07 -0.64 4.04; H7 1.30 -1.64 4.43; H8 1.85 0.06 4.35; H9 0.10 -0.31 4.43; Ru(s) -0.68 0.44 0.16; Ru(s) 2.64 -1.90 0.16"}, "run_times": ["a search for a fragment's poses with the learned potential PET-MAD (73 atoms): 325 s on 16 vCPUs (Intel Xeon).", "relaxations with a learned potential, and not DFT (73 atoms): 26 s on one shared H100.", "rev-vdW-DF2 relaxation of a slab, 6 runs (64 to 73 atoms): 22 to 273 s each on 16 vCPUs (AMD EPYC, Intel Xeon).", "rev-vdW-DF2 single point on a slab, with a search for lower electronic states, 4 runs (64 to 73 atoms): 15 to 615 s each on 16 vCPUs (AMD EPYC, Intel Xeon).", "r²SCAN+rVV10 single point on a slab, with a search for lower electronic states, 2 runs (64 to 73 atoms): 125 to 202 s each on 16 vCPUs (Intel Xeon).", "optB88-vdW single point on a slab, with a search for lower electronic states, 2 runs (64 to 73 atoms): 29 to 35 s each on 16 vCPUs (AMD EPYC).", "RPBE single point on a slab, with a search for lower electronic states, 2 runs (64 to 73 atoms): 24 to 31 s each on 16 vCPUs (AMD EPYC, Intel Xeon).", "rev-vdW-DF2 force constants of an adsorbate by finite differences in the DFT code, 2 runs (73 atoms): 278 to 819 s each on 16 vCPUs (AMD EPYC, Intel Xeon)."]}